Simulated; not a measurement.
{"formula": "CeMnON", "space_group": "Pmc2_1", "property": "Bader charges", "method": {"name": "r²SCAN, with Bader's analysis of the density", "program": "our DFT code", "known_error": "In our tests on over 100 crystals, our DFT code's and VASP's mean charges of an element differed by 0.01 e in the median, and by about 0.3 e at most, in perchlorates, where our DFT code's match a calculation with all the electrons."}, "notes": ["A Bader charge is not an oxidation state: in a salt it's usually smaller, and in an alloy it also counts how the atoms share the space.", "Our own script averages the atoms' charges, and gives any maximum of the density on a bond between two like atoms of a non-metal or metalloid to those atoms.", "The remaining notes are on the crystal's structure and ground state.", "r²SCAN leaves the 4f electron of trivalent Ce at the Fermi level, which can make an insulator a metal. A partly filled 4f shell has several states in r²SCAN, and a calculation can end in one that is up to 0.1 eV per atom above the lowest.", "Beside the open 4f shell of trivalent Ce, Eu or Yb, the gap in r²SCAN usually opens at the 4f levels, and was 4 to 8 times too narrow in our tests on five oxides.", "r²SCAN can choose the wrong magnetic order, or give one to a crystal that really has none."], "structure": {"cell": {"a": 3.551, "b": 5.604, "c": 5.84}, "sites": [["Ce", "2a", 0, 0.2154, 0], ["Mn", "2b", 0.5, 0.2422, 0.4706], ["O", "2a", 0, 0.3908, 0.3864], ["N", "2b", 0.5, 0.0338, 0.7459]], "relaxed_in": "r²SCAN", "starting_structure": "a calculated one from the Open Quantum Materials Database"}, "values": {"mean_charges_e": {"Ce": 1.85, "Mn": 1.23, "O": -1.37, "N": -1.71}, "mean_basin_volumes_Å3": {"Ce": 18.7, "Mn": 12.0, "O": 13.6, "N": 13.8}}, "ground_state": {"method": "r²SCAN", "program": "our DFT code", "energy_above_hull_meV_per_atom": 243, "magnetic_order": "antiferromagnetic"}, "run_times": {"this_property": ["Our DFT code, r²SCAN single point with Bader charges (16 atoms, 360 k-points, spin-polarised): 11 min on 16 vCPUs (Intel Xeon)."]}}